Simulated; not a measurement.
{"material": "amorphous SiO₂/largely crystalline HfO₂ with an oxide layer of 75% Lu and 25% W", "family": "dipole layers between amorphous silica and largely crystalline hafnia", "design": {"dopant": "W", "codopant": "Lu", "share": 75}, "added_cations_1e14_per_cm2": {"Lu": 5.44, "W": 1.81}, "method": "Learned potentials made this structure. NEP89 quenched the two films, and PET-MAD relaxed them, and then, with every mass set to 25 u, melted the middle of the stack at 5000 K, held it at 3200 K for 4.5 ps, cooled it to 1400 K in 9 ps and then to 100 K, and relaxed it. r²SCAN at 500 eV (PAW, Γ point, dipole correction) then relaxed it for up to 12 steps, towards 0.12 eV/Å. Atoms tagged 0 stayed where the potentials put them, and those tagged 2 moved as one body. The undoped stacks' and crystalline oxides' values were calculated beforehand in the DFT code, with the same PAW files. A threshold shift is the vacuum step of a blank, which is the same stack with a layer of HfO₂, less this stack's.", "check_against_measurements": "This method missed its check: for six elements, differences between mean shifts were 0.32 V off, where 0.25 was allowed and predicting no change gives 0.44. That supports a large change's direction, and not its size. The other quantities are unchecked. No measured shift was compared for Lu. No measured shift was compared for W.", "limits": "There is no silicon channel, gate metal or fixed charge, and the layer was put at the interface by hand. The potentials have no explicit long-range electrostatics. PET-MAD's energies favour large dipoles more than r²SCAN's do, so it probably exaggerates differences between layers. The slab's free faces can set its gap. The melt's height is fixed by an assumed volume for each oxide, which the added thickness mostly repeats.", "note": "This is one small glass. Its step scatters from glass to glass by 0.6 to 1.2 V, depending on the layer, so only the mean of many is a prediction. A state's shares are as the DFT code divides it among the atoms, and another division would give other shares.", "zero_of_the_shifts": "The blank only adds HfO₂ to HfO₂, which should shift nothing, yet its vacuum step lies 0.26 ± 0.05 V from that of the stack with no layer, for an unknown cause. So the zero of these shifts is unsure by about that much, and those from the blank were mostly more negative than the measured ones. This layer's mean shift is negative from the blank and positive from the stack with no layer, so the calculation doesn't show which way it moves a threshold.", "threshold_shift_of_all_cells_V": {"mean": -0.104, "standard_error": 0.07, "cells": 127, "mean_from_the_stack_with_no_layer": 0.164}, "r2SCAN": {"vacuum_step_hafnia_less_silica_eV": -1.159, "slab_gap_eV": 3.076, "highest_filled_state_shares": {"O": 0.9, "Si": 0.0, "Hf": 0.05, "Lu": 0.05, "W": 0.0}, "lowest_empty_state_shares": {"O": 0.42, "Si": 0.03, "Hf": 0.0, "Lu": 0.0, "W": 0.55}, "threshold_shift_V": 0.143, "largest_force_left_eV_per_angstrom": 0.799, "dopants": {"Lu": {"effective_coordination_number": 4.98, "oxygen_bond_angstrom": 2.173, "share_of_its_oxygens_on_Si": 0.33, "share_of_its_oxygens_on_Hf": 0.63}, "W": {"effective_coordination_number": 4.13, "oxygen_bond_angstrom": 1.808, "share_of_its_oxygens_on_Si": 0.33, "share_of_its_oxygens_on_Hf": 0.33}}, "Si_O_Si_bridges": 41, "oxygens_on_one_Si": 14, "O_O_bonds": 0}, "structure_from_the_learned_potentials": {"cell_angstrom": [10.5, 10.5, 30.0], "elements": "O Si O O O Si Si Si Si O O Si O O O O Si O O O O O O Si O Si O O O O O Si O O O O Si O O Si O O Si O Si Si O O O Si Si Si Si O Si Si O Si O O O Si Si O O O O O O O O O O Hf O O O Hf Hf Hf O O O Hf O O O O Hf Hf Hf Hf O Hf Hf O O O O O Hf Hf O O O Hf Hf Hf O O O O O O O Hf O O O O O O O Hf O O Hf Hf Hf O O Hf O O O O Hf O O O O O O Hf O O O O O Lu O O Lu O Lu Lu O O Lu O Lu W W O O O O", "tags": "10011101111111000001100011010111011110101011100001010001110100000111000122221112212121111111212211222121222122221112111221121212211122112211221211111111111111111111111", "positions_angstrom": [[5.599, 2.633, 13.102], [4.524, 10.298, 6.057], [1.972, 4.996, 6.603], [3.595, 10.468, 10.258], [2.374, 5.311, 10.957], [5.724, 2.921, 11.541], [3.104, 3.962, 7.173], [6.895, 8.842, 15.934], [3.593, 9.819, 11.816], [1.055, 9.165, 9.939], [6.693, 10.464, 15.565], [0.894, 10.183, 11.188], [6.929, 3.898, 10.999], [10.472, 7.262, 15.103], [4.598, 0.019, 7.695], [3.506, 0.895, 5.394], [0.924, 6.164, 7.068], [7.426, 4.479, 6.45], [9.435, 8.549, 8.767], [0.161, 6.946, 10.948], [7.526, 10.263, 12.358], [1.912, 10.171, 6.998], [0.801, 6.593, 8.637], [9.848, 1.529, 6.401], [7.073, 5.054, 15.972], [8.824, 9.385, 12.872], [3.828, 8.836, 5.833], [8.653, 2.045, 11.769], [4.62, 3.964, 6.506], [8.515, 2.767, 17.291], [4.699, 6.128, 10.189], [0.204, 7.806, 9.55], [3.237, 8.404, 8.351], [7.931, 5.498, 12.845], [6.147, 7.428, 11.907], [3.71, 8.208, 11.562], [1.413, 6.619, 14.677], [7.57, 10.186, 7.65], [8.618, 7.844, 12.413], [2.565, 8.672, 6.877], [0.082, 4.311, 11.395], [9.697, 3.078, 6.808], [7.585, 6.684, 11.844], [4.567, 10.38, 12.92], [5.005, 7.598, 10.793], [2.15, 1.126, 6.277], [9.974, 0.565, 7.714], [9.91, 5.659, 6.684], [6.497, 2.114, 7.037], [3.714, 4.848, 10.167], [7.138, 0.727, 6.467], [7.63, 0.83, 11.161], [8.919, 4.444, 7.156], [8.658, 4.427, 8.774], [4.135, 9.626, 8.98], [7.308, 4.724, 9.671], [5.366, 8.716, 9.645], [0.985, 5.722, 11.63], [6.092, 4.233, 8.652], [2.059, 10.112, 12.269], [2.488, 2.455, 7.173], [8.942, 10.105, 8.532], [6.124, 3.7, 7.109], [1.508, 7.546, 6.394], [8.492, 1.073, 5.622], [7.656, 6.216, 10.255], [8.5, 0.304, 9.917], [10.016, 9.937, 11.916], [3.309, 4.565, 8.638], [6.03, 0.002, 5.521], [0.724, 1.404, 5.544], [4.343, 3.543, 10.898], [3.564, 2.786, 22.788], [5.314, 3.903, 23.07], [0.068, 5.313, 22.588], [5.308, 5.274, 24.539], [5.344, 9.527, 20.836], [8.462, 7.982, 19.117], [7.235, 5.294, 20.45], [7.067, 1.32, 24.179], [7.065, 0.063, 22.597], [3.779, 4.505, 18.571], [1.813, 0.024, 24.551], [5.209, 3.028, 19.052], [7.062, 8.037, 22.78], [9.075, 1.106, 19.675], [4.671, 2.244, 17.115], [8.666, 9.35, 20.933], [3.073, 1.204, 17.501], [3.772, 0.416, 20.573], [0.012, 5.133, 20.401], [10.399, 2.075, 18.17], [3.553, 5.314, 22.588], [2.049, 8.237, 19.005], [8.818, 3.902, 23.072], [8.811, 5.276, 24.54], [3.438, 1.988, 19.399], [3.525, 7.479, 17.731], [8.82, 0.024, 24.549], [5.315, 0.025, 24.552], [5.312, 9.155, 23.08], [5.146, 8.336, 18.956], [3.562, 0.062, 22.596], [6.624, 1.583, 18.828], [0.067, 2.787, 22.79], [3.558, 6.565, 24.173], [1.815, 3.904, 23.076], [10.474, 10.294, 20.414], [0.066, 0.064, 22.592], [0.061, 8.038, 22.783], [5.318, 2.467, 24.599], [1.807, 7.717, 24.603], [8.995, 6.574, 20.497], [6.922, 4.328, 18.718], [5.384, 1.588, 20.902], [3.566, 1.317, 24.179], [7.083, 7.796, 14.779], [6.566, 7.052, 19.602], [9.254, 9.682, 14.35], [1.817, 2.466, 24.606], [5.313, 7.714, 24.601], [1.626, 2.55, 17.114], [7.019, 9.556, 18.912], [7.06, 6.567, 24.168], [1.728, 4.229, 20.997], [7.057, 5.313, 22.584], [7.05, 0.417, 20.441], [8.813, 9.155, 23.076], [0.067, 1.316, 24.18], [1.152, 0.859, 19.177], [8.656, 6.276, 17.954], [3.433, 8.652, 16.097], [7.069, 2.788, 22.785], [8.808, 7.717, 24.6], [2.516, 7.831, 14.576], [1.42, 6.318, 19.29], [1.811, 9.155, 23.076], [3.56, 8.038, 22.789], [3.716, 9.954, 18.734], [1.884, 9.44, 20.861], [1.811, 5.275, 24.55], [8.816, 2.467, 24.606], [10.488, 4.091, 18.657], [0.061, 6.569, 24.173], [3.627, 0.141, 15.779], [0.768, 1.319, 10.737], [9.852, 0.625, 16.924], [5.531, 8.526, 16.807], [8.811, 4.055, 20.956], [10.253, 9.213, 16.102], [1.73, 9.13, 17.077], [9.624, 4.812, 15.966], [3.422, 5.463, 20.407], [1.125, 5.949, 13.196], [1.919, 4.685, 17.551], [7.75, 0.696, 17.32], [1.983, 5.566, 15.724], [8.252, 8.821, 16.935], [8.524, 6.288, 14.634], [3.704, 7.543, 20.134], [5.172, 1.067, 14.471], [10.385, 2.543, 11.791], [8.292, 4.63, 17.146], [10.405, 8.748, 19.035], [6.223, 1.498, 10.802], [0.457, 2.332, 13.362], [5.37, 4.358, 20.847]]}, "structure_after_r2SCAN": {"cell_angstrom": [10.5, 10.5, 30.0], "elements": "O Si O O O Si Si Si Si O O Si O O O O Si O O O O O O Si O Si O O O O O Si O O O O Si O O Si O O Si O Si Si O O O Si Si Si Si O Si Si O Si O O O Si Si O O O O O O O O O O Hf O O O Hf Hf Hf O O O Hf O O O O Hf Hf Hf Hf O Hf Hf O O O O O Hf Hf O O O Hf Hf Hf O O O O O O O Hf O O O O O O O Hf O O Hf Hf Hf O O Hf O O O O Hf O O O O O O Hf O O O O O Lu O O Lu O Lu Lu O O Lu O Lu W W O O O O", "tags": "10011101111111000001100011010111011110101011100001010001110100000111000122221112212121111111212211222121222122221112111221121212211122112211221211111111111111111111111", "positions_angstrom": [[5.635, 2.73, 13.094], [4.524, 10.298, 6.057], [1.972, 4.996, 6.603], [3.517, 10.455, 10.23], [2.384, 5.461, 10.931], [5.707, 3.064, 11.539], [3.104, 3.962, 7.173], [6.689, 8.691, 15.732], [3.578, 9.848, 11.804], [0.981, 9.09, 10.059], [6.536, 10.317, 15.406], [0.933, 10.247, 11.175], [6.871, 4.126, 11.045], [10.33, 7.073, 15.041], [4.598, 0.019, 7.695], [3.506, 0.895, 5.394], [0.924, 6.164, 7.068], [7.426, 4.479, 6.45], [9.435, 8.549, 8.767], [0.042, 6.822, 10.909], [7.484, 10.554, 12.346], [1.912, 10.171, 6.998], [0.801, 6.593, 8.637], [9.848, 1.529, 6.401], [6.987, 4.8, 15.776], [8.779, 9.602, 12.664], [3.828, 8.836, 5.833], [8.612, 2.243, 11.596], [4.62, 3.964, 6.506], [8.273, 2.569, 17.138], [4.687, 6.213, 10.094], [0.144, 7.758, 9.576], [3.237, 8.404, 8.351], [8.392, 5.815, 12.564], [6.173, 7.348, 11.888], [3.772, 8.239, 11.606], [1.252, 6.434, 14.534], [7.57, 10.186, 7.65], [8.596, 8.296, 11.738], [2.565, 8.672, 6.877], [0.209, 4.128, 11.092], [9.697, 3.078, 6.808], [7.724, 6.902, 11.584], [4.548, 10.529, 12.826], [5.035, 7.63, 10.795], [2.15, 1.126, 6.277], [9.974, 0.565, 7.714], [9.91, 5.659, 6.684], [6.497, 2.114, 7.037], [3.7, 4.94, 10.15], [7.138, 0.727, 6.467], [7.586, 1.021, 11.067], [8.919, 4.444, 7.156], [8.658, 4.427, 8.774], [4.135, 9.626, 8.98], [7.297, 4.799, 9.638], [5.381, 8.771, 9.663], [0.906, 5.602, 11.527], [6.092, 4.233, 8.652], [2.037, 10.049, 12.301], [2.488, 2.455, 7.173], [8.942, 10.105, 8.532], [6.124, 3.7, 7.109], [1.508, 7.546, 6.394], [8.492, 1.073, 5.622], [7.633, 6.355, 10.026], [8.459, 0.332, 9.893], [10.026, 10.421, 11.942], [3.309, 4.565, 8.638], [6.03, 0.002, 5.521], [0.724, 1.404, 5.544], [4.304, 3.66, 10.94], [3.203, 2.691, 22.577], [4.954, 3.808, 22.858], [-0.293, 5.218, 22.376], [4.947, 5.179, 24.327], [4.962, 9.434, 20.618], [8.143, 7.86, 18.928], [6.921, 5.194, 20.253], [6.706, 1.225, 23.968], [6.704, -0.032, 22.386], [3.466, 4.357, 18.355], [1.452, -0.071, 24.34], [4.943, 2.954, 18.873], [6.701, 7.942, 22.569], [8.682, 0.87, 19.404], [4.464, 2.154, 16.642], [8.297, 9.203, 20.739], [2.932, 1.101, 17.152], [3.376, 0.323, 20.324], [-0.322, 5.022, 20.198], [10.161, 1.908, 18.063], [3.192, 5.219, 22.376], [1.761, 8.088, 18.786], [8.457, 3.807, 22.861], [8.45, 5.182, 24.328], [3.228, 1.834, 19.023], [3.278, 7.356, 17.531], [8.459, -0.071, 24.338], [4.954, -0.07, 24.341], [4.951, 9.06, 22.868], [4.835, 8.212, 18.741], [3.2, -0.033, 22.384], [6.229, 1.413, 18.59], [-0.294, 2.692, 22.579], [3.197, 6.47, 23.962], [1.454, 3.809, 22.865], [10.126, 10.132, 20.248], [-0.295, -0.031, 22.38], [-0.3, 7.943, 22.572], [4.957, 2.372, 24.388], [1.446, 7.622, 24.391], [8.672, 6.464, 20.317], [6.693, 4.174, 18.534], [5.013, 1.491, 20.703], [3.205, 1.222, 23.968], [6.978, 7.628, 14.608], [6.252, 6.917, 19.377], [9.174, 9.503, 14.172], [1.456, 2.372, 24.395], [4.952, 7.619, 24.39], [1.36, 2.351, 16.964], [6.672, 9.403, 18.711], [6.699, 6.472, 23.957], [1.382, 4.114, 20.786], [6.696, 5.218, 22.372], [6.655, 0.282, 20.233], [8.452, 9.06, 22.864], [-0.294, 1.221, 23.968], [0.826, 0.958, 19.387], [8.407, 6.14, 17.779], [3.228, 8.496, 15.867], [6.708, 2.693, 22.574], [8.447, 7.622, 24.389], [2.321, 7.66, 14.356], [1.105, 6.162, 19.039], [1.45, 9.06, 22.865], [3.199, 7.943, 22.578], [3.397, 9.837, 18.498], [1.539, 9.262, 20.638], [1.45, 5.18, 24.338], [8.455, 2.372, 24.395], [10.107, 3.939, 18.476], [-0.3, 6.474, 23.962], [3.456, -0.043, 15.524], [0.959, 1.329, 10.613], [9.68, 0.45, 16.826], [5.3, 8.355, 16.559], [8.481, 3.944, 20.754], [10.042, 9.051, 15.994], [1.515, 8.999, 16.866], [9.553, 4.611, 15.921], [3.082, 5.336, 20.188], [0.913, 5.691, 13.113], [1.587, 4.51, 17.341], [7.547, 0.514, 17.217], [1.878, 5.403, 15.562], [8.011, 8.668, 16.782], [8.427, 6.126, 14.573], [3.387, 7.407, 19.93], [5.079, 1.158, 14.47], [10.416, 2.431, 11.678], [8.156, 4.431, 17.036], [10.104, 8.635, 18.804], [6.191, 1.7, 10.689], [0.471, 2.389, 13.27], [5.041, 4.242, 20.608]]}, "run_times": ["melt and quench of 2 cells with the learned potential PET-MAD, 64 runs (167 atoms): 3,317 to 6,830 s each on 4 vCPUs (AMD EPYC).", "r²SCAN relaxation, 128 runs (167 atoms): 148 to 882 s each on 16 vCPUs (AMD EPYC, Intel Xeon).", "HSE06 single point, 4 runs (167 atoms): 535 to 853 s each on 16 vCPUs (AMD EPYC, Intel Xeon)."]}